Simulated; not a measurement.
{"formula": "Y3Ir2PdSn3", "space_group": "P-62m", "property": "surface energy and work function", "of": {"face": "(1 1 -2 1)", "terminations": ["Pd, with Sn at 0.09 Å beneath it as cut", "2 Ir, with 2 Y at 0.25 Å beneath it as cut"]}, "method": {"name": "r²SCAN on a slab", "program": "dft", "known_error": "In our r²SCAN tests, work functions were 0.2 eV too low on average and up to 0.7 (37 faces of 16 crystals), and five elements' mean surface energies within 21% of measurement; compounds' are untested."}, "notes": ["The surface stress is rough: in our test on one face of a metal, it went from 0.8 to 1.9 N/m with the mesh and the thickness.", "The slab's two sides differ, so its energy and stress are their means, and any pair of numbers is in the order of the terminations.", "The slab is bare and stoichiometric. A learned potential (PET-OMat) chose its cut and starting positions, from which r²SCAN relaxed it, with its middle held. A reconstruction may have been missed, and no other thickness was tried.", "The values leave out spin–orbit coupling."], "values": {"mean_surface_energy_J_per_m2": 1.14, "work_function_eV": [4.17, 3.83], "mean_tensile_surface_stress_averaged_over_directions_N_per_m": 1.4, "outer_atoms_move_out_from_slab_middle_A": [{"Pd": -0.19}, {"Ir": -0.26}]}, "structure": {"cell": {"a": 7.567, "c": 3.848}, "sites": [["Y", "3f", 0.4062, 0, 0], ["Ir", "2d", "1/3", "2/3", 0.5], ["Pd", "1a", 0, 0, 0], ["Sn", "3g", 0.733, 0, 0.5]], "relaxed_in": "r²SCAN", "starting_structure": "a calculated one from the Open Quantum Materials Database", "slab": {"atoms": 36, "thickness_A": 10.8, "surface_cell": {"a": 8.49, "b": 8.49, "gamma": 101.1}}}, "ground_state": {"method": "r²SCAN", "program": "dft", "energy_above_hull_meV_per_atom": 21, "magnetic_order": "none"}, "notes_on_the_results": {"notes": ["The cut breaks 12.7 Y–Sn (3.13 to 3.32 Å), 8.5 Y–Ir (3.00 Å), 4.2 Pd–Sn (2.79 Å), 2.8 Ir–Sn (2.81 Å) and 1.4 Y–Pd (3.07 Å) bonds per nm², for the two new faces together."]}, "run_times": {"this_property": ["The learned potential PET-OMat, first guess at the structure, which DFT may not use (9 atoms): 11 s on 4 vCPUs (AMD EPYC).", "The learned potential PET-OMat, screening and relaxations of candidate slabs, 3 runs (at most 112 atoms): from 19 s (1 face) to 3.7 min (11 faces) on 16 vCPUs, summing to 4.8 min.", "r²SCAN relaxation in a fixed cell, 4 runs (cell with vacuum): from 32 s (18 atoms, 50 k-points, 5 steps) to 1.8 min (36 atoms, 30 k-points, 6 steps) on 16 vCPUs (Intel Xeon), summing to 4.6 min.", "r²SCAN single point, 5 runs: from 22 s (18 atoms, 120 k-points, cell with vacuum) to 3.6 min (18 atoms, 600 k-points) on 16 vCPUs, summing to 6.9 min.", "r²SCAN single point, 3 runs (9 atoms): from 36 s (1,088 k-points) to 2.5 min (1,225 k-points) on 4 vCPUs (Intel Xeon), summing to 5.4 min.", "Together these used 4.7 vCPU-hours.", "These runs were for 4 cuts of its faces together."]}}